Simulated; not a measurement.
{"formula": "Rb5EuMo4O16", "space_group": "P2/m", "property": "magnetic ground state among collinear orders", "method": {"name": "r²SCAN", "program": "dft", "known_error": "On compounds whose moments are Eu's in our tests, it told rightly whether a magnet has a net moment or is an antiferromagnet in 40 of 65, gave a net moment to 25 of the 51 antiferromagnets, and gave moments to all 6 that have no magnetic order. Its competing phases and elements may have used any of our builds. Put on one zero, their energies agreed within 0.13 meV per atom in nine of ten, but about one magnetic run in fifty ended in another state."}, "notes": ["The moments are spins alone, and a site's is that within a sphere whose radius is about 0.4 of its atom's shortest bond.", "A label such as O4 counts that element's sites, in the structure's order.", "r²SCAN puts Eu's filled 4f levels too high, which narrows the gap of a compound of divalent Eu or closes it, and its volume can be 5% too small. It also binds trivalent Eu too weakly, by about 0.6 eV for each Eu atom beyond its usual error, in our test against measurement.", "Beside the open 4f shell of trivalent Ce, Eu or Yb, the gap in r²SCAN usually opens at the 4f levels, and was 4 to 8 times too narrow in our tests on five oxides."], "caution": "Some of these results are doubtful; see the notes after them.", "structure": {"cell": {"a": 8.059, "b": 6.142, "c": 9.877, "beta": 107.04}, "sites": [["Rb", "1a", 0, 0, 0], ["Rb", "2m", 0.4136, 0, 0.8085], ["Rb", "2n", 0.1441, 0.5, 0.7068], ["Eu", "1h", 0.5, 0.5, 0.5], ["Mo", "2m", 0.1996, 0, 0.4054], ["Mo", "2n", 0.2907, 0.5, 0.1019], ["O", "2m", 0.0279, 0, 0.6588], ["O", "2m", 0.2791, 0, 0.261], ["O", "2n", 0.1025, 0.5, 0.1555], ["O", "2n", 0.4769, 0.5, 0.2614], ["O", "4o", 0.2845, 0.2417, 0.5055], ["O", "4o", 0.295, 0.2711, -0.0034]], "relaxed_in": "r²SCAN", "starting_structure": "a guess, made by putting other elements into another crystal's structure, and relaxing or resizing it with learned potentials"}, "values": {"magnetic_order": "ferromagnetic", "kind_of_order_is_decided_in_this_method": false, "net_moment_μB_per_formula_unit": 6.0, "magnetisation_T": 0.15, "site_moments_μB": {"Eu": 5.96, "O4": -0.03}, "list_of_orders": [{"order": "parallel spins", "energy_meV_per_magnetic_atom": 0}, {"order": "spins opposed in none of the Eu–Eu pairs at 6.14 Å, all at 8.06 Å and all at 9.88 Å", "energy_meV_per_magnetic_atom": 0.0}, {"order": "spins opposed in none of the Eu–Eu pairs at 6.14 Å, all at 8.06 Å and none at 9.88 Å", "energy_meV_per_magnetic_atom": 0.0}, {"order": "spins opposed in none of the Eu–Eu pairs at 6.14 Å, none at 8.06 Å and all at 9.88 Å", "energy_meV_per_magnetic_atom": 0.0}, {"order": "spins opposed in all of the Eu–Eu pairs at 6.14 Å, none at 8.06 Å and none at 9.88 Å", "energy_meV_per_magnetic_atom": 0.1}]}, "ground_state": {"method": "r²SCAN", "program": "dft", "energy_above_hull_meV_per_atom": 0}, "notes_on_the_results": {"notes": ["By their coarse meshes of k-points, the list's energies can be several meV off.", "The lowest orders that were compared lie within 1 meV per magnetic atom of each other, so in this method the crystal would order only below about 10 K, if at all, unless other pairs of spins couple more strongly.", "Its Eu has a moment of about 6 μB, which marks it as trivalent, or nearly so. The real trivalent ion has no moment in its ground state, since its orbital moment, which is left out here, cancels its spin. r²SCAN also puts its one empty majority-spin 4f level at or just above the Fermi level, which closes any real gap or makes it far too narrow.", "The magnetic order is undecided, since the lowest states are too close to rank with confidence. One of them has opposed spins and no net moment, and the values are for another.", "This is the lowest state found from eight collinear starts. The list's distances and energies, per Eu, are from rougher runs with fewer k-points, on the structure relaxed from parallel spins. With the full k-points, and relaxed only where that promised a gain, the best other state lies within 0.1 meV per Eu of it. In the rougher runs, an opposed order at +0.1 meV per Eu has a gap in r²SCAN that is 0.05 eV wider than parallel spins'. The list leaves out further states, from +0.1 up."]}}